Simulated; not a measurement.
{"formula": "ScGaSi", "space_group": "Cmcm", "property": "electric field gradients and quadrupole couplings", "method": {"name": "r²SCAN", "program": "dft", "known_error": "In our tests on 74 crystals, 83 quadrupole couplings of various elements lay typically 10% from the measured ones, and within 25% four times in five, though small ones can be far off."}, "notes": ["The gradients are for atoms at rest. Vzz is the tensor's principal value of largest size. A coupling is the size of eQVzz/h, for the isotope's tabulated quadrupole moment Q (Stone, IAEA, INDC(NDS)-0833, 2021)."], "caution": "Some of these results are doubtful; see the notes after them.", "structure": {"cell": {"a": 4.002, "b": 14.325, "c": 3.658}, "sites": [["Sc", "4c", 0, 0.0915, 0.25], ["Ga", "4c", 0, 0.7401, 0.25], ["Si", "4c", 0, 0.4418, 0.25]], "relaxed_in": "r²SCAN", "starting_structure": "a calculated one from the Alexandria database"}, "values": {"sites": {"Sc": {"Vzz_1e21_V_per_m2": -0.64, "asymmetry": 0.79, "isotope": "45Sc", "quadrupole_coupling_size_MHz": 3.41, "highest_NQR_line_MHz": 0.682}, "Ga": {"Vzz_1e21_V_per_m2": 2.86, "asymmetry": 0.89, "Vzz_axis": "along c", "isotope": "69Ga", "quadrupole_coupling_size_MHz": 11.8, "highest_NQR_line_MHz": 6.64}, "Si": {"Vzz_1e21_V_per_m2": -3.63, "asymmetry": 0.88}}}, "ground_state": {"method": "r²SCAN", "program": "dft", "energy_above_hull_meV_per_atom": 91, "magnetic_order": "none"}, "notes_on_the_results": {"notes": ["By Löwdin's projections, Ga's p orbital along the axis of Vzz holds 0.63 electrons, and the two across it 0.74 each on average. These counts move charge from anions to cations, so they compare only between sites with like neighbours, and to about 0.03 electron. In our tests an imbalance of under 0.2 electron followed the gradient poorly.", "At Sc and Si, a coarser mesh of k-points may change the gradient by up to a quarter, or by 0.04 × 10²¹ V/m² where it is small.", "Where the asymmetry is near 1, Vzz's sign and axis say little."]}, "run_times": {"this_property": ["r²SCAN single point with electric field gradients (6 atoms, 3,520 k-points): 16 s on 16 vCPUs (Intel Xeon).", "r²SCAN single point with electric field gradients (6 atoms, 1,872 k-points): 40 s on 4 vCPUs (Intel Xeon).", "r²SCAN single point (6 atoms, 880 k-points): 27 s on 4 vCPUs (Intel Xeon).", "Together these used 8.7 vCPU-minutes."]}}